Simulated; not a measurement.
{"formula": "SrAu", "space_group": "P2_1/m", "property": "orbital make-up of the electronic states", "method": {"name": "r²SCAN, with Löwdin's projections of the states", "program": "our DFT code", "known_error": "In our tests on 61 crystals, our DFT code and VASP agreed within 0.05 eV on a centre and 1 point on a share nine times in ten, but another choice of orbitals often changes a share by 10 to 60% of itself, and typically moves a centre by 0.1 eV, or by 0.3 for an early metal's d and 0.7 for a metal's p."}, "notes": ["Our DFT code projects the states on free atoms' orbitals, made orthogonal by Löwdin's method, and our own script averages over energy, so counts and shares are approximate.", "A shell's centre is the mean energy of the middle 80% of its filled states, over all its element's atoms, and its marks are the means around their 10% and 90% points. Its count includes its share of the bonds, so a formally empty shell has one too.", "Energies are from the Fermi level, and states are counted down to −12 eV. A shell may have gaps between its marks, so its centre is a mean and needn't be a level. Weight in a distant band can pull a mark far out, and the centre too.", "Densities of states are of both spins, and are converged to about 5%, except beside narrow peaks and in dips. Those at the Fermi level are averaged over about 0.1 eV, so beside a steep edge they take in its tail.", "The empty d shell of Sr is projected on for the shares, and not for the counts.", "The d shell of Sr is wide enough to take in part of the neighbours' states, so its weight at the Fermi level can be too high.", "These states are calculated without spin–orbit coupling, which would split Au 5d."], "caution": "Some of these results are doubtful; see the notes after them.", "structure": {"cell": {"a": 6.182, "b": 4.726, "c": 40.369, "beta": 94.25}, "sites": [["Sr", "2e", 0.0279, 0.25, 0.0862], ["Sr", "2e", 0.4587, 0.25, 0.8861], ["Sr", "2e", 0.555, 0.25, 0.5863], ["Sr", "2e", 0.6513, 0.25, 0.2864], ["Sr", "2e", 0.654, 0.25, 0.7863], ["Sr", "2e", 0.7503, 0.25, 0.4863], ["Sr", "2e", 0.7365, 0.25, 0.9863], ["Sr", "2e", 0.8467, 0.25, 0.1863], ["Sr", "2e", 0.8351, 0.25, 0.6861], ["Sr", "2e", 0.9312, 0.25, 0.3861], ["Au", "2e", 0.0418, 0.25, 0.5577], ["Au", "2e", 0.1382, 0.25, 0.2577], ["Au", "2e", 0.1402, 0.25, 0.7578], ["Au", "2e", 0.2232, 0.25, 0.9577], ["Au", "2e", 0.2363, 0.25, 0.4579], ["Au", "2e", 0.3323, 0.25, 0.1577], ["Au", "2e", 0.3217, 0.25, 0.6579], ["Au", "2e", 0.4176, 0.25, 0.3579], ["Au", "2e", 0.5138, 0.25, 0.0578], ["Au", "2e", 0.9455, 0.25, 0.8578]], "relaxed_in": "r²SCAN", "starting_structure": "a measured one from the Crystallography Open Database"}, "values": {"filled_shells": {"Au 5d": {"electrons_per_atom": 9.9, "centre_eV": -4.7, "lower_mark_eV": -5.4, "upper_mark_eV": -3.9}}, "states_at_the_fermi_level_per_eV_per_atom": 0.49, "mean_states_per_eV_per_atom_in_ranges_from_the_fermi_level": {"−1.5 to 0 eV": 0.33, "−0.3 to 0 eV": 0.45, "0 to 0.3 eV": 0.53, "0 to 1.5 eV": 0.74}, "shares_at_the_fermi_level_percent": {"Sr 4d": 57, "Au 5d": 4, "the rest": 40}, "states_at_the_fermi_level_per_eV_per_atom_of_its_element": {"Sr 4d": 0.55, "Au 5d": 0.036}}, "ground_state": {"method": "r²SCAN", "program": "our DFT code", "energy_above_hull_meV_per_atom": 0, "magnetic_order": "none"}, "notes_on_the_results": {"notes": ["Within 1.5 eV of the Fermi level the density of states, per eV and atom and averaged over about 0.1 eV, is highest (0.97) at +0.80 eV. Within 1.5 eV of the Fermi level it is lowest (0.084) at the lower end of that range.", "The rest of the states lies in shells that aren't named, such as most elements' outer s, or in no orbital, as between the atoms. At the Fermi level it is so large that the named shells are a poor description. Most metals' empty p shells aren't projected on, so their neighbours' counts and shares take in part of that weight."]}, "run_times": {"this_property": ["Our DFT code, r²SCAN single point with density of states, 2 runs (40 atoms, 144 k-points, 462-point k-mesh for the density of states): 16 min each on 16 vCPUs (AMD EPYC).", "Of these, the runs added for the analysis of the shells (methods run: r²SCAN) used 4.2 vCPU-hours.", "Of these, the runs added for the analysis of the Fermi level (methods run: r²SCAN) used 4.1 vCPU-hours.", "A calculation may also rest on runs that weren't added for it."]}}